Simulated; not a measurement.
{"formula": "AuS2Cl2", "space_group": "P-1", "property": "electric field gradients and quadrupole couplings", "method": {"name": "r²SCAN+rVV10", "program": "dft", "known_error": "These runs use's own PAW data, which differ from the ground state's."}, "notes": ["The gradients are for atoms at rest. Vzz is the tensor's principal value of largest size. A coupling is the size of eQVzz/h, for the isotope's tabulated quadrupole moment Q (Stone, IAEA, INDC(NDS)-0833, 2021). A site's number counts its element's sites in the structure's order.", "Spin–orbit coupling is left out, which can move the gradients at and beside Au. In our tests it moved some heavy elements' by next to nothing, and Bi's in Bi₂Se₃ by over half."], "caution": "The crystal's structure or ground state is in some doubt; see the notes after the results.", "values": {"sites": {"Au": {"Vzz_1e21_V_per_m2": -12.6, "asymmetry": 0.68, "Vzz_axis": "towards a neighbouring Cl", "isotope": "197Au", "quadrupole_coupling_size_MHz": 167, "highest_NQR_line_MHz": 89.8}, "S1": {"Vzz_1e21_V_per_m2": -19.5, "asymmetry": 0.78, "isotope": "33S", "quadrupole_coupling_size_MHz": 32.7, "highest_NQR_line_MHz": 17.9}, "S2": {"Vzz_1e21_V_per_m2": -25.8, "asymmetry": 0.43, "isotope": "33S", "quadrupole_coupling_size_MHz": 43.2, "highest_NQR_line_MHz": 22.3}, "Cl1": {"Vzz_1e21_V_per_m2": -18.9, "asymmetry": 0.68, "isotope": "35Cl", "quadrupole_coupling_size_MHz": 37.4, "highest_NQR_line_MHz": 20.1}, "Cl2": {"Vzz_1e21_V_per_m2": 27.1, "asymmetry": 0.0, "isotope": "35Cl", "quadrupole_coupling_size_MHz": 53.6, "highest_NQR_line_MHz": 26.8}}}, "structure": {"cell": {"a": 6.133, "b": 6.311, "c": 7.86, "alpha": 95.19, "beta": 114.05, "gamma": 109.93}, "sites": [["Au", "2i", 0.1977, 0.3407, 0.0201], ["S", "2i", 0.0746, 0.0977, 0.4159], ["S", "2i", 0.2199, 0.0326, 0.8463], ["Cl", "2i", 0.1829, 0.6597, 0.2243], ["Cl", "2i", 0.4316, 0.6478, 0.7286]], "relaxed_in": "r²SCAN+rVV10", "starting_structure": "a calculated one from the Alexandria database"}, "ground_state": {"method": "r²SCAN+rVV10", "program": "dft", "energy_above_hull_meV_per_atom": 0, "magnetic_order": "none"}, "notes_on_the_results": {"notes": ["By Löwdin's projections in the DFT code, Au's d orbitals hold 9.38 electrons, and dxy + dx²−y² − (dxz + dyz)/2 − dz² is +0.26, with z along the axis of Vzz. These counts move charge from anions to cations, so they compare only between sites with like neighbours, and to about 0.03 electron. A positive imbalance makes Vzz more positive, but uneven p orbitals, which aren't counted, often outweigh it.", "The gradient at Au is less sure than the known error says. Those of linear gold(I) were 11 to 38% too small, and those of square-planar gold(III) up to 1.9 mm/s off, most of all where the measured one is near zero.", "The remaining notes are on the crystal's structure and ground state.", "In our tests on compounds of Rh, Ir, Pd, Pt or Au with oxygen or a halogen, so narrow a gap in r²SCAN+rVV10 was typically 45 to 65% narrower than HSE06's, which may itself be too wide."]}, "run_times": {"this_property": ["r²SCAN+rVV10 single point with electric field gradients (10 atoms, 180 k-points): 54 s on 4 vCPUs (Intel Xeon).", "r²SCAN+rVV10 single point (10 atoms, 180 k-points): 9 s on 16 vCPUs (AMD EPYC).", "Together these used 6.0 vCPU-minutes."]}}